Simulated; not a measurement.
{"material": "amorphous Hf₂Si₂O₅N₂", "defect": "H in place of O", "method": "These results are calculated by density functional theory, in the hybrid HSE06 unless a key names another functional. The film is modelled by 6 periodic cells, with no surface, which were chosen from 12 for a low energy, a wide gap and few dangling bonds. First the learned potential PET-MAD-S 1.6 quenched them from the melt at about 70 K/ps, with springs to keep hot anions from pairing. r²SCAN then aged each by keeping whichever of over 100 local disturbances lowered it, and r²SCAN+rVV10 relaxed it to zero stress. Plain r²SCAN then relaxed its atoms once more. Each site is a random O atom of a cell. The film only relaxes about the defect, and isn't melted or annealed with it, so an impurity that was there during growth may be bonded otherwise. Our plane-wave PAW DFT code relaxed each charge at fixed volume and spin, first in r²SCAN (500 eV) from distorted starts and from the neighbouring charges' structures, and then in HSE06 (450 eV) from the best of those, at Γ. Spin–orbit coupling and zero-point motion are left out. Charged cells have Kumagai and Oba's correction, and vertical levels that of Gake et al., both in our own code, with the film's dielectric constants from perturbation theory in r²SCAN, at Γ in one to three of its cells.", "known_error": "In our tests, mostly on vacancies, H and main-group guests in oxides and nitrides, a site's thermodynamic level in HSE06 moved by 0.05 eV in VASP at the same structures (root mean square), by 0.2 in a cell four times as large, and by 0.2 with 60% more starts, which moved a mean of six sites by 0.1. Most hardly moved, and a few by 1 eV or more. Those starts moved HSE06's vertical levels by 0.4 eV, and formation energies in both HSE06 and r²SCAN by 0.2, apart from two sites in Si₃N₄. Where we compared them, HSE06's gaps of such cells lay from about 1.5 eV under measured ones (SiO₂ and AlN) to about 1 over (Nb₂O₅), so whether a level near an edge is in a real film's gap isn't settled.", "check_against_measurements": "We found no measured level of an identified defect in an amorphous nitride. In HSE06, eleven vertical levels in amorphous oxides were 0.9 eV from measured absorption, photoemission and detrapping energies (root mean square), which misses our bar of 0.6, though an absorption also has the attraction that these leave out. The error in a change was 1.2 eV, against 2.1 for predicting none. HSE06's thermodynamic levels in two silicate glasses failed against redox potentials in melts: under 80% of pairs were in order, and changes were worse than predicting none. A melt compensates each charge and these cells don't, and the errors follow the defect's charge, by about 1 eV for each unit.", "definitions": "A level is the Fermi level at which two relaxed charges are equal in energy, whatever barrier lies between them. A vertical level keeps the atoms of its first charge, and has no attraction between electron and hole. Each method's edges are its own highest filled and lowest empty levels of the same cell with nothing added. They can be tail states, and they and the film's own traps can lie on the miscoordinated atoms that a fast quench leaves. U is the level at which a charge gains an electron less that at which it loses one. It is given only at sites where every carrier is on or beside the defect, so its mean needn't be the difference of the mean levels. A carrier counts as spread if under about half of it lies in a sphere of 15 atoms' volume. So small a cell can't hold a shallow, hydrogen-like state. A state with no unpaired electron is spin-restricted. Each method has its own state of each charge, which is the lowest that it found, except that one with a spread carrier has to be 0.7 eV lower to count, and one with a carrier trapped elsewhere 0.5 eV. Charges that weren't tried can be lower, as the film itself can trap further carriers. A bond is any contact within 0.45 Å of the covalent radii's sum that no third atom bridges at over 80°. Formation energies have the Fermi level at the method's own valence edge, and exchange atoms with H₂ molecules and O₂ molecules. They leave out what the glass itself gained, where undoing the defect shows a gain. An atom's spin or share is that in its Voronoi cell.", "charges_tried": ["+1", "0", "−1"], "site": "2 of 6", "place_angstrom": [4.14, 8.42, 3.0], "bonds_of_the_O_that_was_there_in_r2scan": "Si at 1.67, Si at 1.69, Hf at 2.59 Å", "the_host_cells_atoms_by_number_of_bonds_in_r2scan": {"Hf": {"5": 5, "6": 8, "7": 7}, "N": {"3": 13, "4": 7}, "O": {"2": 19, "3": 27, "4": 4}, "Si": {"4": 20}}, "structure_before_relaxing_made_from_the_r2scan_host": {"lattice_angstrom": [[11.455, 0.449, -0.121], [0.453, 11.034, -0.232], [-0.119, -0.224, 11.105]], "positions_angstrom": {"Hf1": [3.42, 9.98, 8.93], "Hf2": [8.61, 2.33, 2.65], "Hf3": [7.91, 3.06, 6.14], "Hf4": [0.25, 1.92, 4.17], "Hf5": [-0.2, 7.0, 1.95], "Hf6": [10.84, 3.93, 0.81], "Hf7": [9.55, 0.52, 7.88], "Hf8": [0.76, 9.98, 2.59], "Hf9": [3.11, 8.39, 0.63], "Hf10": [9.37, 10.28, 3.95], "Hf11": [5.69, 11.09, 10.83], "Hf12": [2.98, 0.39, 5.94], "Hf13": [1.41, 6.32, 4.52], "Hf14": [5.5, 1.24, 3.21], "Hf15": [6.29, 0.53, 7.94], "Hf16": [3.27, 5.1, 10.76], "Hf17": [2.29, 0.94, 0.86], "Hf18": [9.76, 4.88, 4.41], "Hf19": [0.36, 7.86, 10.0], "Hf20": [6.05, 4.34, 3.21], "N21": [8.46, 10.96, 8.68], "N22": [3.08, 7.4, 5.21], "N23": [2.16, 9.98, 4.39], "N24": [2.19, 0.65, 9.81], "N25": [6.29, 5.25, 1.44], "N26": [8.78, 5.88, 8.66], "N27": [7.44, 10.06, -0.13], "N28": [10.71, 1.06, 9.57], "N29": [4.09, 0.1, 4.29], "N30": [2.78, 10.25, 1.85], "N31": [2.93, 9.82, 6.92], "N32": [2.13, 4.4, 4.07], "N33": [8.01, 3.86, 4.06], "N34": [10.63, 3.36, 5.56], "N35": [4.58, 7.02, 0.16], "N36": [9.26, 3.08, 7.87], "N37": [-0.98, 0.41, 3.71], "N38": [7.49, 3.8, 10.07], "N39": [7.73, 6.61, -0.03], "N40": [6.3, 3.1, 7.65], "O41": [0.54, 2.04, 8.01], "O42": [11.2, 4.92, 7.79], "O43": [0.82, 2.33, 11.0], "O44": [6.53, 8.11, 1.75], "O45": [3.91, 3.89, 6.26], "O46": [6.66, 2.59, 2.12], "O47": [4.42, 1.39, 6.95], "O48": [11.1, 9.52, 8.19], "O49": [9.49, 1.88, 0.83], "O50": [5.96, 2.63, 5.14], "O51": [1.79, 2.24, 2.57], "O52": [4.78, 4.09, 9.86], "O53": [4.21, 9.72, 10.9], "O54": [8.69, 5.34, 6.08], "O55": [2.98, 4.32, 1.33], "O56": [10.85, 6.48, 3.82], "O57": [11.58, 5.56, 1.39], "O58": [7.63, 0.85, 3.7], "O59": [8.05, 1.13, 6.52], "O60": [10.55, 3.53, 2.95], "O61": [0.82, 8.05, 5.99], "O62": [8.17, 8.98, 4.8], "O63": [8.71, 8.35, 9.28], "O64": [10.08, 4.25, 10.18], "O65": [1.64, 4.99, 6.46], "O66": [6.53, 10.06, 6.5], "O67": [2.09, 8.86, 9.95], "O68": [10.26, 7.17, 10.86], "O69": [8.84, 4.33, 1.4], "O70": [5.84, 1.65, 9.82], "O71": [10.96, 9.1, 3.27], "O72": [1.96, 2.2, 5.59], "O73": [1.64, 7.04, 2.75], "O74": [5.02, 5.92, 3.86], "O75": [0.81, 6.73, 8.41], "O76": [0.7, 11.24, 0.86], "O77": [10.0, 7.54, 6.67], "O78": [10.16, 10.33, -0.39], "O79": [4.31, 3.11, 3.25], "O80": [2.22, 4.58, 9.08], "O81": [7.4, 7.52, 6.89], "O82": [6.23, 10.66, 1.88], "O83": [4.2, 1.37, 1.28], "O84": [5.68, 8.14, 5.05], "O85": [5.38, 10.52, 8.83], "O86": [10.32, 10.22, 5.98], "O87": [8.74, 9.53, 2.18], "O88": [1.95, 6.81, -0.15], "O89": [0.68, 8.61, 1.0], "Si90": [4.51, 7.39, 4.28], "Si91": [2.3, 8.82, 5.71], "Si92": [6.16, 6.86, 0.78], "Si93": [6.97, 8.68, 5.82], "Si94": [10.39, 0.79, 0.0], "Si95": [8.6, 9.83, 9.92], "Si96": [8.82, 6.91, 10.03], "Si97": [7.32, 9.5, 1.47], "Si98": [8.88, 4.2, 9.13], "Si99": [0.72, 1.46, 9.56], "Si100": [10.81, 3.46, 7.26], "Si101": [5.08, 2.83, 6.51], "Si102": [8.71, 6.62, 7.13], "Si103": [3.57, 9.97, 3.29], "Si104": [2.44, 3.81, 5.62], "Si105": [7.65, 4.93, 0.45], "Si106": [1.17, 5.21, 8.08], "Si107": [10.91, 8.87, 6.72], "Si108": [6.04, 3.24, 9.4], "Si109": [2.82, 3.57, 2.73], "H110": [4.14, 8.42, 3.0]}}, "gap_in_hse06_ev": 4.17, "gap_in_r2scan_ev": 3.25, "levels": [{"charges": "+1/0", "above_valence_edge_in_hse06_ev": 3.23, "below_conduction_edge_in_hse06_ev": 0.95, "above_valence_edge_in_r2scan_ev": 2.51, "notes_on_hse06": ["Here the spin changes on the atoms beside the H, and hardly on the H itself."]}, {"charges": "0/−1", "above_valence_edge_in_hse06_ev": 2.55, "below_conduction_edge_in_hse06_ev": 1.63, "above_valence_edge_in_r2scan_ev": 1.98, "notes_on_hse06": ["Here a carrier lies mainly on the film's atoms beyond the defect's first neighbours at charge −1, in a trap that the film has anyway or that the defect made."]}, {"charges": "+1/−1", "above_valence_edge_in_hse06_ev": 2.89, "below_conduction_edge_in_hse06_ev": 1.29, "above_valence_edge_in_r2scan_ev": 2.24, "notes_on_hse06": ["Here a carrier lies mainly on the film's atoms beyond the defect's first neighbours at charge −1, in a trap that the film has anyway or that the defect made."]}], "vertical_levels": [{"from_charge": "0", "to_charge": "+1", "above_valence_edge_in_hse06_ev": 1.43, "below_conduction_edge_in_hse06_ev": 2.75}], "states_in_hse06": [{"charge": "+1", "unpaired_electrons": 0, "lowest_of_the_charges_tried_at_fermi_levels": "below 2.89 eV", "formation_energy_in_hse06_ev": 2.81, "formation_energy_in_r2scan_ev": 3.59, "correction_included_in_hse06_ev": 0.1, "bonds_of_the_added_H": "Si at 1.61, Si at 1.77 Å", "unpaired_electrons_tried_in_either_method": [0], "starts": {"HSE06": 1, "r²SCAN": 9}, "largest_force_ev_per_angstrom": 0.037, "relaxed_positions_of_atoms_that_moved_over_0.15_angstrom": {"Hf9": [3.02, 8.39, 0.47], "N30": [2.84, 10.09, 1.85], "O44": [6.36, 8.14, 1.75], "O67": [2.08, 8.8, 9.81], "Si90": [4.56, 7.3, 4.54], "H110": [4.24, 8.53, 3.3]}}, {"charge": "0", "unpaired_electrons": 1, "carriers": "on or beside the defect", "formation_energy_in_hse06_ev": 6.04, "formation_energy_in_r2scan_ev": 6.1, "bonds_of_the_added_H": "Si at 1.48 Å", "atoms_with_most_spin": [{"atom": "Si103", "spin": 0.51, "from_the_added_atom_angstrom": 2.8, "bonds": "N at 1.69, N at 1.71, N at 1.81 Å"}], "unpaired_electrons_tried_in_either_method": [1], "starts": {"HSE06": 1, "r²SCAN": 13}, "largest_force_ev_per_angstrom": 0.011, "relaxed_positions_of_atoms_that_moved_over_0.15_angstrom": {"N29": [4.04, 0.27, 4.31], "O74": [5.26, 5.69, 4.39], "O84": [5.7, 8.21, 4.9], "Si90": [4.6, 7.19, 4.34], "H110": [4.34, 7.39, 2.89]}}, {"charge": "−1", "unpaired_electrons": 0, "carriers": "some trapped elsewhere in the film", "lowest_of_the_charges_tried_at_fermi_levels": "above 2.89 eV", "formation_energy_in_hse06_ev": 8.59, "formation_energy_in_r2scan_ev": 8.08, "correction_included_in_hse06_ev": 0.22, "bonds_of_the_added_H": "Si at 1.49 Å", "shortest_new_or_shortened_unbridged_contacts_between_the_films_cations": ["Si91–Si103 at 2.44 Å"], "trapped_pairs": [{"what": "a pair of electrons", "mainly_on": [{"atom": "Si103", "share": 0.19, "from_the_added_atom_angstrom": 2.9, "bonds": "N at 1.69, N at 1.73, N at 1.79, Si at 2.44 Å"}, {"atom": "N22", "share": 0.17, "from_the_added_atom_angstrom": 2.6, "bonds": "Si at 1.70, Si at 1.70, Hf at 2.13 Å"}, {"atom": "Si91", "share": 0.17, "from_the_added_atom_angstrom": 3.3, "bonds": "N at 1.70, N at 1.71, O at 1.80, Si at 2.44 Å"}, {"atom": "N23", "share": 0.13, "from_the_added_atom_angstrom": 4.6, "bonds": "Si at 1.79, Hf at 2.06, Hf at 2.24, Hf at 2.25 Å"}]}], "other_minima": [{"uncorrected_energy_over_this_in_hse06_ev": 0.82, "unpaired_electrons": 0, "carriers": "on or beside the defect"}, {"uncorrected_energy_over_this_in_hse06_ev": 0.94, "unpaired_electrons": 2}], "unpaired_electrons_tried_in_either_method": [0, 2], "starts": {"HSE06": 4, "r²SCAN": 27}, "largest_force_ev_per_angstrom": 0.038, "relaxed_positions_of_atoms_that_moved_over_0.15_angstrom": {"Hf4": [0.29, 1.78, 4.21], "Hf12": [2.82, 0.58, 6.04], "N22": [3.23, 7.14, 5.37], "N23": [1.74, 11.04, 4.27], "N29": [3.98, 0.17, 4.44], "N30": [2.77, 9.97, 2.06], "N37": [-1.24, 0.42, 3.57], "O44": [6.39, 8.15, 1.73], "O53": [3.99, 9.91, 10.98], "O58": [7.51, 0.78, 3.78], "O61": [0.97, 8.13, 5.85], "O72": [1.93, 2.41, 5.69], "O74": [5.4, 5.64, 4.36], "Si90": [4.67, 7.07, 4.45], "Si91": [2.66, 8.71, 5.61], "Si103": [3.18, 10.13, 3.69], "Si107": [11.04, 8.88, 6.62], "H110": [4.34, 7.5, 3.06]}}]}